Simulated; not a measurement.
{"formula": "BaIr", "space_group": "P6_3/mmc", "property": "relaxed structure and formation energy", "method": {"name": "r²SCAN+rVV10", "program": "dft", "known_error": "On layered crystals in our tests, it missed measured formation enthalpies by 0.08 eV per atom and volumes by 1.9% on average. Its competing phases and elements may have used any of our builds. Put on one zero, their energies agreed within 0.13 meV per atom in nine of ten, but about one magnetic run in fifty ended in another state."}, "notes": ["A learned potential took the relaxation's first steps, and DFT finished it. No distortion of lower symmetry was looked for, except any that an order of spins or orbitals brings, so the crystal may be unstable against one.", "The values with spin–orbit coupling rest on a further run, with no atom moved and the spins started along c. All the others leave it out.", "The hull is built from a list of measured and predicted phases of these elements, in the same method. Most of those were relaxed by a learned potential and then loosely by DFT, which in a few left the potential's cell as it was.", "In our tests the cohesive energies of 22 transition metals missed by 0.4 eV per atom on average, and a compound carries its elements' errors in proportion.", "The states at the Fermi level are averaged over about 0.1 eV.", "A label such as Ir1 counts that element's sites, in the structure's order.", "The formation energy is relative to bcc Ba and fcc Ir.", "The magnetic orders were compared without spin–orbit coupling, which is strong on Ir, and can change which is lowest.", "r²SCAN+rVV10 can give a metal moments that are too large, or that the real one lacks, and can choose the wrong order."], "structure": {"cell": {"a": 4.372, "c": 17.178}, "sites": [["Ba", "4f", "1/3", "2/3", 0.6264], ["Ir", "2b", 0, 0, 0.25], ["Ir", "2c", "1/3", "2/3", 0.25]], "relaxed_in": "r²SCAN+rVV10", "before_relaxation": {"source": "a calculated one from the Alexandria database", "space_group": "P6_3/mmc", "cell": {"a": 4.431, "c": 17.571}, "sites": [["Ba", "4f", "1/3", "2/3", 0.6299], ["Ir", "2b", 0, 0, 0.25], ["Ir", "2c", "1/3", "2/3", 0.25]]}}, "values": {"formation_energy_eV_per_atom": -0.247, "energy_above_hull_meV_per_atom": 38, "cohesive_energy_eV_per_atom": 5.16, "band_gap_eV": 0.0, "states_at_fermi_level_per_eV_per_atom": 0.66, "unenhanced_sommerfeld_coefficient_mJ_per_K2_per_mol_of_atoms": 1.56, "density_g_per_cm3": 7.7, "volume_Å3_per_atom": 35.54, "magnetic_order": "ferromagnetic", "kind_of_order_is_decided_in_this_method": true, "net_moment_μB_per_formula_unit": 0.86, "formation_energy_with_spin_orbit_eV_per_atom": -0.248, "band_gap_with_spin_orbit_eV": 0.0, "states_at_fermi_level_with_spin_orbit_per_eV_per_atom": 0.61, "dimensions_of_bonding": 2, "is_polar": false, "nearest_neighbours_Å": {"Ir–Ir": 2.52, "Ba–Ir": 3.3}, "neighbours": {"Ba": "6 Ir at 3.30 Å", "Ir1": "3 Ir at 2.52 Å and 6 Ba at 3.30 Å", "Ir2": "3 Ir at 2.52 Å and 6 Ba at 3.30 Å"}, "lowest_mixture_of_other_formulas": [{"formula": "Ba8Ir7", "space_group": "P-6m2", "share_of_atoms": 0.833, "formation_energy_eV_per_atom": -0.282, "structure_is_from": "our own calculations"}, {"formula": "BaIr2", "space_group": "P4_332", "share_of_atoms": 0.167, "formation_energy_eV_per_atom": -0.299, "structure_is_by_analogy": true}], "energy_above_that_mixture_meV_per_atom": 38}, "notes_on_the_results": {"notes": ["The strongest bonds, judged by their lengths, form layers, and the shortest contact between those is Ba–Ba at 5.02 Å.", "Another structure of this formula, one built by analogy with a form of BaPt, in space group P6_3/mmc too but with its atoms arranged differently, lies 17 meV per atom below the crystal. That structure has a formation energy of −0.264 eV per atom and 29.8 Å³ per atom, and is listed with 4 atoms in its primitive cell. On its own mesh of k-points, that structure's gap is zero in r²SCAN+rVV10."]}, "run_times": {"relaxation_and_ground_state": ["The learned potential PET-MAD, first guess at the structure, which DFT may not use (8 atoms): 17 s on 4 vCPUs (AMD EPYC).", "r²SCAN+rVV10 single point, 4 runs (8 atoms): from 20 s (54 k-points, spin-polarised) to 63 s (243 k-points, spin-polarised, light settings) on 4 vCPUs (Intel Xeon), summing to 2.4 min.", "r²SCAN+rVV10 single point, 12 runs (spin-polarised, light settings): from 7 s (8 atoms, 300 k-points) to 54 s (32 atoms, 108 k-points) on 16 vCPUs, summing to 4.0 min.", "r²SCAN+rVV10 relaxation, 5 runs (spin-polarised): from 15 s (8 atoms, 363 k-points, 5 steps) to 1.9 min (16 atoms, 242 k-points, 4 steps) on 16 vCPUs, summing to 3.7 min.", "r²SCAN+rVV10 single point, 2 runs (8 atoms, 243 k-points, spin-polarised, light settings): 2.6 to 3.8 min each on 4 vCPUs (Intel Xeon).", "r²SCAN+rVV10 single point with band energies (8 atoms, 484 k-points, bands at 90 k-points, spin-polarised): 16 s on 16 vCPUs (AMD EPYC).", "r²SCAN+rVV10 single point with density of states (8 atoms, 98 k-points, 784-point k-mesh for the density of states, spin-polarised): 11 s on 16 vCPUs (AMD EPYC).", "r²SCAN+rVV10+SOC single point with density of states (8 atoms, 98 k-points, 784-point k-mesh for the density of states): 22 s on 16 vCPUs (AMD EPYC).", "Together these used 2.9 vCPU-hours."]}}